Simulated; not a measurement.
{"formula": "MgFeRhO4", "space_group": "P4_122", "property": "refractive index and optical absorption", "method": {"name": "r²SCAN+U by independent particles, moved to HSE06's gap, without excitons, local fields, phonons or spin–orbit coupling", "program": "dft", "known_error": "We have no test on magnets, and in our tests on 54 other crystals with direct gaps over 1.2 eV, it missed the refractive index measured below the gap by 3% on average."}, "notes": ["In a magnet one shift for all transitions is crude, and those within an ion's own shell, which colour many such crystals, are missing.", "The onsets share the error of HSE06's gap. In our tests on 44 magnetic insulators of 3d metals, HSE06 missed the measured gap, mostly an edge of absorption, by 0.7 eV on average, and was usually too wide.", "The remaining notes are on the crystal's structure and ground state.", "In our tests on oxides, the gap in r²SCAN with a U missed measured ones by 0.5 eV on average, and was about as often too wide as too narrow.", "r²SCAN+U can choose the wrong magnetic order, or give one to a crystal that really has none."], "values": {"refractive_index_at_long_wavelengths": 2.33, "electronic_permittivity": 5.45, "refractive_index_at_589_nm": 2.51, "refractive_index_at_589_nm_by_polarisation": {"across c": 2.5, "along c": 2.52}, "birefringence_at_long_wavelengths": 0.001, "birefringence_at_589_nm": 0.012, "abbe_number": null, "onset_of_direct_absorption_at_1_per_μm_eV": 2.77, "onset_above_band_gap_eV": 0.17, "onset_of_direct_absorption_at_10_per_μm_eV": 3.05, "direct_absorption_at_589_nm_per_μm": 0, "efficiency_of_an_ideal_solar_cell_0.5_μm_thick_by_direct_absorption_percent": 7.9}, "structure": {"cell": {"a": 5.952, "c": 8.44}, "sites": [["Mg", "4a", 0, 0.2451, 0], ["Fe", "4c", 0.2516, 0.2516, 0.375], ["Rh", "4b", 0.5, 0.2453, 0], ["O", "8d", 0.0089, 0.2531, 0.7544], ["O", "8d", 0.2523, 0.4859, 0.9916]], "relaxed_in": "r²SCAN+U (U = 2.5 eV on Fe)", "starting_structure": "a calculated one from the Open Quantum Materials Database"}, "ground_state": {"method": "r²SCAN+U", "program": "dft", "energy_above_hull_meV_per_atom": 0, "magnetic_order": "antiferromagnetic"}, "notes_on_the_results": {"notes": ["Every transition is moved up by 1.27 eV, which makes the least direct gap 2.61 eV, as in HSE06. That is also its band gap.", "The transition across r²SCAN+U's least direct gap, at M, is weak: its Kane energy 2|p|²/m is 0.02 eV, as a mean over polarisations (0.00 across c and 0.07 along c). The first transition at that point whose mean Kane energy is 1 eV or more lies 2.79 eV higher.", "Some polarisation reaches 1 per μm at 2.68 eV, and at 2.81 eV all of them do, a spread of 0.13 eV. By axis, it is first reached at 2.81 eV across c and 2.68 eV along c.", "Up to 10 eV, the mean ε₂, smoothed by 0.1 eV, has peaks of 6.2 at 3.7 eV and 8.0 at 7.2 eV.", "The mean index rises by 0.1998 from 656 to 486 nm, for an Abbe number of 7.6, which doesn't count, since the crystal absorbs at or near those wavelengths.", "Sunlight (AM1.5G) offers 5.0 mA/cm² above the band gap of 2.61 eV, of which a film 500 nm thick on a mirror, with no reflection at its front, absorbs 3.7. With only the radiative loss of a perfect absorber with that gap, a film's efficiency would be 7.9%."]}, "run_times": {"this_property": ["HSE06 single point (28 atoms, 32 k-points, spin-polarised): 76 s on 16 vCPUs (AMD EPYC).", "r²SCAN+U single point with independent-particle optics (28 atoms, 150 k-points, 75-point k-mesh for the optics, 245 bands, k·p interpolation between the k-points, spin-polarised): 1.9 min on 16 vCPUs (AMD EPYC).", "r²SCAN+U single point with independent-particle optics (28 atoms, 150 k-points, 1 k-point for the optics, 75 empty bands, spin-polarised): 1.9 min on 16 vCPUs (AMD EPYC).", "Together these used 82 vCPU-minutes."]}}